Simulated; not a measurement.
{"property": "formation energy and charge levels of a defect in a 2D semiconductor or insulator", "host": "monolayer MoSe₂ (2H)", "formula": "MoSe2", "defect": "Cl on a site of Se beside Cl on a site of Se across the layer", "symbol": "Cl_Se–Cl_Se(across)", "series": ["Atoms on a site of Se, beside another of the same across the layer, in monolayer MoSe₂, with what is put in changing", "Monolayers with Cl on the site of an anion beside Cl on the site of an anion across the layer, with the host changing"], "method": "Plane-wave PAW DFT in our DFT code, on a free-standing monolayer that repeats only in its plane, with no symmetry and no vibrations. r²SCAN+rVV10 made 82 rough relaxations in a cell of 48 sites at one k-point, from different sites, remade bonds, random moves and net spins, and from the lowest neutral shapes among 120 relaxations in a learned potential. The search had no starts from the learned potential PET-MAD. In 3,051 other cases its starts gave a neutral form over 0.1 eV (4% of a typical gap) below the other first starts' in 1.0%, and such a form of another defect in 2.4%. That test covered only neutral states. r²SCAN+rVV10 relaxed the lowest few at each charge in the main cell of 108 sites at Γ, and HSE06, which has no dispersion here, relaxed the lowest few of those, and each charge's shape at the next. r²SCAN+rVV10 also tried HSE06's lowest. rev-vdW-DF2 relaxed only r²SCAN+rVV10's lowest, or failing that HSE06's. Each of these three functionals has its own lattice, which is held. Forces were brought under 0.025 eV/Å. The charges from −2 to +2 were tried. The screened hybrid is a single point on HSE06's structure. It is r²SCAN with a share of exact exchange that follows the sheet's calculated screening, from 6% at short range to 100% at long range. Spin–orbit coupling is only in the values that name it, which are single points with any moment along the normal. Each listed charge's lowest state in the main cell was tested by our DFT code's search for lower electronic states. A charged cell is corrected to a lone defect by our own form of the dielectric-slab correction (after Komsa and others, Phys. Rev. X 4, 031044), with r²SCAN+rVV10's static polarisabilities and the far atoms' potentials.", "lab_check_and_known_error": "This kind missed its lab check for levels, sites and ionisation energies, and passed it for the type of doping. The levels were measured by tunnelling in Mo and W dichalcogenides on substrates, while these sheets are free, and are themselves uncertain by 0.1 to 0.35 eV. With spin–orbit shifts added, HSE06's one-electron levels missed 21 measured depths by 0.30 eV on average (14% of the gap, against a mark of 10%), mostly by being shallower, and ordered 87% of clearly different pairs rightly. Its charge transition levels missed 12 by 0.29 eV (15%), the screened hybrid's by 0.27 (14%), and both ordered only 55% rightly. HSE06 had the measured type of doping in 24 of 26 cases, and the site, shape or spin in 10 of 14, some of them measured on thicker crystals, and two hosts' ionisation energies missed by 3% on average. Before doubtful measurements were set aside those were 25 of 29, 10 of 15 and, for three hosts, 6%. No formation energy was checked against a measurement. In r²SCAN+rVV10, and mostly in Mo and W dichalcogenides, a cell about twice as large moved formation energies and levels by 0.02 eV on average (under 1% of the mean energy or gap), though a shallow carrier's can move by 0.2. In that functional VASP repeated 49 formation energies to 0.02 eV on average (0.7% of their mean size), and 99 levels to under 0.01 eV (0.3% of the gap). In 59 cases from across this kind, a search with three times the starts found an HSE06 state that was over 0.1 eV lower (4% of a typical gap) at 10 of 195 charges, by up to 0.85 eV, though at none in a Mo or W dichalcogenide.", "definitions": "A defect counts as named while its guests stay near their sites and no other atom leaves its own by most of a bond. Other defects of the same atoms, such as swaps, weren't searched in full. Charge transition levels are thermodynamic, between the lowest shapes and spins found at each charge, and include the weakly screened energy of charging a sheet in vacuum. Of the band gaps, only the screened hybrid's and G₀W₀'s have that energy too, so a level just beyond another method's edge (a negative depth) can be inside a free sheet's gap. The screened hybrid's depths can be a few tenths of an eV too large, as its gap is mostly wider than G₀W₀'s and lacks spin–orbit coupling. A substrate or a dielectric would narrow the gap, and make donors and acceptors shallower. A carrier spreads over the cell if its mean weight on the outer half of the atoms is over 60% of that on all. A charge that is only such a carrier isn't counted, and a method that doesn't hold a charge has no value for its levels. A defect that is positive at mid-gap acts as a donor, and one that is negative as an acceptor, while a neutral one may still be a deep trap. There two charges are given where a level lies within 0.1 eV, and a neutral defect's spread carrier counts as given up. The screening length is 2π times the in-plane polarisability. One-electron levels are Kohn–Sham eigenvalues above that method's valence band, aligned by the far atoms with no charge correction. They're among the ten bands on either side of the last filled one, less those that spread over the cell. Without spin or spin–orbit coupling each holds two electrons. HSE06's solid reservoirs have r²SCAN+rVV10's cells, which are scaled to its own minimum unless they hold layers, chains or molecules. In a limit that is rich in one of the host's elements, the monolayer sets the other's, and no further compound is considered. A method in which the monolayer is unstable against its elements has no such limits. Heights count from the bent sheet, and nearest atoms are in Å from the defect's middle, with z along the normal. Moments are Hirshfeld's. A small v is a vacancy.", "notes": ["Cl_Se–Cl_Se(across)(-1) is counted, in r²SCAN+rVV10 and the runs that start from it, with a net spin of 1 μB and another shape. There: One Cl lies 0.23 Å outwards from a site of Se, with 3 Mo at 2.51 and 2.56 (×2) Å. One Cl lies 0.23 Å outwards from a site of Se, with 3 Mo at 2.51 and 2.56 (×2) Å. The two sites are 3.32 Å apart, one above the other. Of the host's atoms, these have drawn together: Mo–Mo from 3.30 to 2.88 Å and Mo–Mo from 3.30 to 2.89 Å. The Cl and the other Cl are 3.78 Å apart.", "Cl_Se–Cl_Se(across)(-1) has another spin within 0.05 eV in HSE06, so its spin is undecided.", "In HSE06 the level to the charge -2 lies well inside the conduction band, and isn't listed.", "In the screened hybrid the charge -1 is stable over less than 0.15 eV, which is within the method's error."], "host_values": {"lattice_constants_Å": {"HSE06": [3.281], "r²SCAN+rVV10": [3.304], "rev-vdW-DF2": [3.304]}, "bonds_in_HSE06_Å": {"Mo–Se": [2.51]}, "band_gap_eV": {"HSE06": 1.98, "screened hybrid": 2.44, "r²SCAN+rVV10": 1.57, "rev-vdW-DF2": 1.49, "r²SCAN+rVV10 with spin–orbit coupling": 1.46, "G₀W₀ from r²SCAN, on HSE06's structure": 2.18}, "valence_band_from_the_vacuum_eV": {"HSE06": -5.72, "screened hybrid": -5.99, "r²SCAN+rVV10": -5.58, "rev-vdW-DF2": -5.53, "r²SCAN+rVV10 with spin–orbit coupling": -5.48}, "static_screening_length_in_r²SCAN+rVV10_Å": 49.5, "carriers_trapped_by_the_perfect_sheet": {"about": "In the same cells and methods, the sheet with no defect was searched for a pair of holes or of electrons that traps itself, from joined atoms and broken bonds, and in HSE06 for a single carrier, from a few distortions. A positive depth means that they are lower trapped than in the band, and a negative one that the state is metastable. No barrier to trapping was calculated, and none of this was checked against a measurement.", "states": [{"carriers": "an electron", "structure_in_HSE06": "No bond is made or broken. The largest moment is 0.53 μB, on Mo.", "transition": "(0/-1)", "below_the_conduction_band_eV": {"HSE06": -0.29, "screened hybrid": -0.07}}]}, "formation_energy_eV_per_formula_unit": {"HSE06": -2.31, "r²SCAN+rVV10": -2.05, "rev-vdW-DF2": -1.85}}, "formation_energy_when_neutral_eV": {"from Cl₂ gas and solid Se (P3_121)": {"HSE06": 1.7, "r²SCAN+rVV10": 1.04, "rev-vdW-DF2": 1.27}, "on the two limits": "They are lower bounds, since a guest's own compounds with the host's elements may form first, which can raise them by several eV.", "Mo-rich, with Cl from Cl₂ gas": {"HSE06": -0.61, "r²SCAN+rVV10": -1.0, "rev-vdW-DF2": -0.58}, "Se-rich, with Cl from Cl₂ gas": {"HSE06": 1.7, "r²SCAN+rVV10": 1.04, "rev-vdW-DF2": 1.27}}, "energy_to_part_it_into_its_two_neutral_defects_eV": {"HSE06": 0.37, "r²SCAN+rVV10": 0.32, "rev-vdW-DF2": 0.25}, "charge_with_the_Fermi_level_at_mid_gap": {"HSE06": "+1 or 0", "screened hybrid": "+1 or 0", "r²SCAN+rVV10": "+1 or 0", "rev-vdW-DF2": "+1"}, "charges_stable_within_the_gap": {"HSE06": [2, 1, 0], "screened hybrid": [2, 1, 0, -1]}, "charge_transition_levels": [{"transition": "(+2/+1)", "from_the_vacuum_eV": {"HSE06": -5.52, "screened hybrid": -5.49, "r²SCAN+rVV10": -5.51, "rev-vdW-DF2": -5.44, "r²SCAN+rVV10 with spin–orbit coupling": -5.5}, "above_the_valence_band_eV": {"HSE06": 0.2, "screened hybrid": 0.49, "r²SCAN+rVV10": 0.07, "rev-vdW-DF2": 0.09, "r²SCAN+rVV10 with spin–orbit coupling": -0.02}, "below_the_conduction_band_eV": {"HSE06": 1.78, "screened hybrid": 1.94, "r²SCAN+rVV10": 1.5, "rev-vdW-DF2": 1.4, "r²SCAN+rVV10 with spin–orbit coupling": 1.48}}, {"transition": "(+1/0)", "from_the_vacuum_eV": {"HSE06": -4.72, "screened hybrid": -4.69, "r²SCAN+rVV10": -4.72, "rev-vdW-DF2": -4.66, "r²SCAN+rVV10 with spin–orbit coupling": -4.72}, "above_the_valence_band_eV": {"HSE06": 1.01, "screened hybrid": 1.29, "r²SCAN+rVV10": 0.86, "rev-vdW-DF2": 0.87, "r²SCAN+rVV10 with spin–orbit coupling": 0.76}, "below_the_conduction_band_eV": {"HSE06": 0.97, "screened hybrid": 1.14, "r²SCAN+rVV10": 0.71, "rev-vdW-DF2": 0.62, "r²SCAN+rVV10 with spin–orbit coupling": 0.7}}, {"transition": "(0/-1)", "from_the_vacuum_eV": {"HSE06": -3.66, "screened hybrid": -3.67, "r²SCAN+rVV10": -3.9, "rev-vdW-DF2": -4.2, "r²SCAN+rVV10 with spin–orbit coupling": -3.9}, "above_the_valence_band_eV": {"HSE06": 2.06, "screened hybrid": 2.32, "r²SCAN+rVV10": 1.68, "rev-vdW-DF2": 1.33, "r²SCAN+rVV10 with spin–orbit coupling": 1.58}, "below_the_conduction_band_eV": {"HSE06": -0.09, "screened hybrid": 0.12, "r²SCAN+rVV10": -0.11, "rev-vdW-DF2": 0.16, "r²SCAN+rVV10 with spin–orbit coupling": -0.12}, "notes_on_the_results": {"caution": ["In HSE06 and the screened hybrid the perfect sheet's own level for trapped electrons is deeper than this one or within 0.2 eV of it, so in this step the defect holds them little better, if at all. At the charge -1, r²SCAN+rVV10 has another shape or spin than HSE06, and rev-vdW-DF2 starts from that."]}}], "agreement_of_the_methods": "HSE06, r²SCAN+rVV10 and rev-vdW-DF2 agree on the sign of the formation energy from the elements, and span 0.66 eV, or 39% of the largest. HSE06, screened hybrid, r²SCAN+rVV10 and rev-vdW-DF2 agree on its charge at mid-gap, though a level lies close to there. From the vacuum, the 4 functionals' (+2/+1) levels span 0.08 eV, or 4% of HSE06's gap. From the vacuum, the 4 functionals' (+1/0) levels span 0.06 eV, or 3% of HSE06's gap. From the vacuum, the 4 functionals' (0/-1) levels span 0.54 eV, or 27% of HSE06's gap.", "states": [{"charge": 2, "method": "HSE06", "net_spin_μB": 0, "structure": "One Cl lies 0.10 Å inwards from a site of Se, with 3 Mo at 2.45 Å. One Cl lies 0.10 Å inwards from a site of Se, with 3 Mo at 2.45 Å. The two sites are 3.30 Å apart, one above the other. The Cl and the other Cl are 3.10 Å apart.", "Bader_charges_e": ["Cl -0.55", "Cl -0.55"], "one_electron_levels_in_the_gap_eV": {"HSE06": ["1.56 (×2): empty, 71% on Mo, 22% on Se, 7% on Cl", "1.88: empty, 61% on Mo, 31% on Se, 9% on Cl"], "r²SCAN+rVV10 with spin–orbit coupling": ["1.00 (×2): empty", "1.05 (×2): empty", "1.35 (×2): empty"]}, "charge_correction_eV": 2.87, "nearest_atoms": ["Cl 0.00 0.00 1.55", "Cl 0.00 0.00 -1.55", "Mo 0.00 -1.90 0.00", "Mo -1.65 0.95 0.00", "Mo 1.65 0.95 0.00", "Se 1.63 -2.85 1.65", "Se 3.28 0.02 1.65", "Se -1.65 2.83 1.65", "Se -1.65 2.83 -1.65", "Se 1.63 -2.85 -1.65", "Se 3.28 0.02 -1.65", "Se 1.65 2.83 1.65", "Se 1.66 2.83 -1.65", "Se -3.28 0.02 1.65", "Se -3.28 0.02 -1.65", "Se -1.62 -2.85 1.65", "Se -1.62 -2.85 -1.65"]}, {"charge": 1, "method": "HSE06", "net_spin_μB": 1, "structure": "One Cl lies 0.10 Å inwards from a site of Se, with 3 Mo at 2.46 and 2.49 (×2) Å. One Cl lies 0.10 Å inwards from a site of Se, with 3 Mo at 2.46 and 2.49 (×2) Å. The two sites are 3.30 Å apart, one above the other. The Cl and the other Cl are 3.10 Å apart.", "largest_moments_μB": ["Mo 0.57", "Mo 0.57", "Mo -0.21"], "Bader_charges_e": ["Cl -0.57", "Cl -0.57"], "one_electron_levels_in_the_gap_eV": {"HSE06": ["0.64: up, filled, 68% on Mo, 24% on Se, 7% on Cl", "1.70: up, empty, 75% on Mo, 20% on Se, 5% on Cl", "1.95: up, empty, 65% on Mo, 28% on Se, 7% on Cl", "1.78: down, empty, 78% on Mo, 19% on Se"], "r²SCAN+rVV10 with spin–orbit coupling": ["0.78: filled", "1.17: empty", "1.26: empty", "1.42: empty"]}, "charge_correction_eV": 0.72, "nearest_atoms": ["Cl 0.00 0.00 1.55", "Cl 0.00 0.00 -1.55", "Mo 0.00 -1.91 0.00", "Mo -1.73 0.89 0.00", "Mo 1.73 0.89 0.00", "Se -1.65 2.81 1.64", "Se -1.65 2.81 -1.64", "Se 1.65 2.81 1.64", "Se 1.65 2.81 -1.64", "Se 1.63 -2.86 1.65", "Se 1.63 -2.87 -1.65", "Se -1.63 -2.87 1.65", "Se -1.63 -2.87 -1.65", "Se 3.31 -0.03 1.68", "Se 3.31 -0.03 -1.68", "Se -3.31 -0.03 1.68", "Se -3.31 -0.03 -1.68"]}, {"charge": 0, "method": "HSE06", "net_spin_μB": 2, "structure": "One Cl lies 0.09 Å inwards from a site of Se, with 3 Mo at 2.50 (×2) and 2.52 Å. One Cl lies 0.09 Å inwards from a site of Se, with 3 Mo at 2.50 (×2) and 2.52 Å. The two sites are 3.30 Å apart, one above the other. The Cl and the other Cl are 3.11 Å apart.", "largest_moments_μB": ["Mo 0.79", "Mo 0.69", "Mo 0.69", "Mo -0.17", "Mo -0.17", "Mo -0.07", "Cl 0.06"], "Bader_charges_e": ["Cl -0.59", "Cl -0.59"], "one_electron_levels_in_the_gap_eV": {"HSE06": ["0.71: up, filled, 69% on Mo, 24% on Se, 8% on Cl", "0.87: up, filled, 72% on Mo, 23% on Se, 5% on Cl"], "r²SCAN+rVV10 with spin–orbit coupling": ["0.86: filled", "0.97: filled"]}, "nearest_atoms": ["Cl 0.00 0.00 1.55", "Cl 0.00 0.00 -1.56", "Mo 0.15 -1.95 0.00", "Mo 1.77 0.85 0.00", "Mo -1.72 0.99 0.00", "Se 1.66 2.79 1.62", "Se -1.58 -2.83 1.62", "Se -1.58 -2.83 -1.62", "Se 1.66 2.79 -1.62", "Se -1.64 2.86 1.66", "Se -3.29 -0.01 1.67", "Se -1.64 2.86 -1.67", "Se -3.30 -0.01 -1.67", "Se 3.35 -0.04 1.68", "Se 1.71 -2.88 1.68", "Se 1.71 -2.88 -1.68", "Se 3.35 -0.04 -1.68"], "next_states_found": [{"higher_by_eV": {"HSE06": 0.06}, "net_spin_μB": 0, "structure": "One Cl lies 0.10 Å inwards from a site of Se, with 3 Mo at 2.50 (×2) and 2.52 Å. One Cl lies 0.09 Å inwards from a site of Se, with 3 Mo at 2.50 (×2) and 2.52 Å. The two sites are 3.30 Å apart, one above the other. The Cl and the other Cl are 3.11 Å apart. Its moments are opposed (a broken-symmetry state), so this isn't a true gap between multiplets."}, {"higher_by_eV": {"HSE06": 0.4}, "net_spin_μB": 0, "structure": "One Cl lies 0.17 Å outwards from a site of Se, with 3 Mo at 2.49 Å. One Cl lies 0.17 Å outwards from a site of Se, with 3 Mo at 2.49 Å. The two sites are 3.30 Å apart, one above the other. Of the host's atoms, these have drawn together: Mo–Mo from 3.28 to 2.93 Å (×2). The Cl and the other Cl are 3.65 Å apart."}]}, {"charge": -1, "method": "HSE06", "net_spin_μB": 3, "structure": "One Cl lies 0.08 Å sideways from a site of Se, with 3 Mo at 2.50 (×2) and 2.53 Å. One Cl lies 0.08 Å sideways from a site of Se, with 3 Mo at 2.50 (×2) and 2.53 Å. The two sites are 3.30 Å apart, one above the other. The Cl and the other Cl are 3.20 Å apart.", "largest_moments_μB": ["Mo 1.13", "Mo 0.78", "Mo 0.68", "Mo 0.56", "Mo -0.29", "Mo -0.22", "Mo -0.17"], "Bader_charges_e": ["Cl -0.60", "Cl -0.60"], "one_electron_levels_in_the_gap_eV": {"HSE06": ["0.73: up, filled, 67% on Mo, 24% on Se, 8% on Cl", "0.96: up, filled, 72% on Mo, 23% on Se, 5% on Cl", "1.28: up, filled, 72% on Mo, 25% on Se", "0.17: down, filled, 73% on Mo, 25% on Se"], "r²SCAN+rVV10 with spin–orbit coupling": ["0.76: filled", "0.82: filled", "1.00: filled"]}, "charge_correction_eV": 0.71, "nearest_atoms": ["Cl 0.00 0.00 1.60", "Cl 0.00 0.00 -1.60", "Mo 0.20 -1.91 0.00", "Mo 1.77 0.80 0.00", "Mo -1.71 0.95 0.00", "Se 1.66 2.74 1.62", "Se 1.66 2.74 -1.62", "Se -1.54 -2.90 1.59", "Se -1.54 -2.90 -1.59", "Se -1.64 2.81 1.67", "Se -1.64 2.81 -1.67", "Se -3.28 -0.08 1.66", "Se -3.28 -0.08 -1.66", "Se 1.72 -2.94 1.68", "Se 1.72 -2.94 -1.68", "Se 3.35 -0.10 1.68", "Se 3.35 -0.10 -1.68"], "next_states_found": [{"higher_by_eV": {"HSE06": 0.0}, "net_spin_μB": 1, "structure": "One Cl lies 0.21 Å outwards from a site of Se, with 3 Mo at 2.49 and 2.54 (×2) Å. One Cl lies 0.21 Å outwards from a site of Se, with 3 Mo at 2.49 and 2.54 (×2) Å. The two sites are 3.30 Å apart, one above the other. Of the host's atoms, these have drawn together: Mo–Mo from 3.28 to 2.89 Å and Mo–Mo from 3.28 to 2.90 Å. The Cl and the other Cl are 3.72 Å apart. Its moments are opposed (a broken-symmetry state), so this isn't a true gap between multiplets."}, {"higher_by_eV": {"HSE06": 0.01}, "net_spin_μB": 1, "structure": "One Cl lies 0.06 Å inwards and 0.07 Å sideways from a site of Se, with 3 Mo at 2.49 and 2.52 (×2) Å. One Cl lies 0.06 Å inwards and 0.07 Å sideways from a site of Se, with 3 Mo at 2.49 and 2.52 (×2) Å. The two sites are 3.30 Å apart, one above the other. The Cl and the other Cl are 3.18 Å apart. Its moments are opposed (a broken-symmetry state), so this isn't a true gap between multiplets."}]}], "lowest_neutral_shapes_of_the_search": [{"method": "r²SCAN+rVV10, roughly, in the small cell", "above_the_lowest_eV": 0.0, "net_spin_μB": 2, "structure": "One Cl lies 0.08 Å inwards from a site of Se, with 3 Mo at 2.52 Å. One Cl lies 0.08 Å inwards from a site of Se, with 3 Mo at 2.52 Å. The two sites are 3.32 Å apart, one above the other. The Cl and the other Cl are 3.16 Å apart."}, {"method": "r²SCAN+rVV10, roughly, in the small cell", "above_the_lowest_eV": 0.18, "net_spin_μB": 0, "structure": "One Cl lies 0.17 Å outwards from a site of Se, with 3 Mo at 2.50 Å. One Cl lies 0.17 Å outwards from a site of Se, with 3 Mo at 2.50 Å. The two sites are 3.32 Å apart, one above the other. Of the host's atoms, these have drawn together: Mo–Mo from 3.30 to 2.94 Å. The Cl and the other Cl are 3.66 Å apart."}, {"method": "r²SCAN+rVV10, roughly, in the small cell", "above_the_lowest_eV": 0.41, "net_spin_μB": 0, "structure": "One Cl lies 0.17 Å inwards from a site of Se, with 3 Mo at 2.39 and 2.46 (×2) Å. One Cl lies 0.20 Å outwards and 0.29 Å sideways from a site of Se, with 3 Mo at 2.51 (×2) and 3.05 Å. The two sites are 3.32 Å apart, one above the other. The Cl and the other Cl are 3.37 Å apart."}], "run_times": ["r²SCAN+rVV10 single point in our DFT code (48 atoms): 16 s on 4 vCPUs (AMD EPYC).", "r²SCAN+rVV10 rough relaxations of the search, up to eight in turn, in our DFT code, 19 runs (48 atoms): 39 to 1,522 s each on 4 vCPUs (AMD EPYC 9755).", "relaxations with a learned potential, and not DFT (48 atoms): 8 s on one shared H100.", "r²SCAN+rVV10 single point in our DFT code, 7 runs (108 atoms): 37 to 184 s each on 16 vCPUs (AMD EPYC, AMD EPYC 9755).", "r²SCAN+rVV10 relaxation in our DFT code, 14 runs (108 atoms): 85 to 430 s each on 16 vCPUs (AMD EPYC 9755, Intel Xeon 6975P-C).", "HSE06 single point in our DFT code (108 atoms): 18 s on one H200.", "HSE06 relaxation in our DFT code, 14 runs (108 atoms): 12 to 35 s each on one H100.", "HSE06 search for a lower electronic state in our DFT code, 7 runs (108 atoms): 54 to 236 s each on one H100.", "r²SCAN+rVV10 search for a lower electronic state in our DFT code, 7 runs (108 atoms): 524 to 900 s each on 16 vCPUs (AMD EPYC 9755, Intel Xeon 6975P-C).", "screened hybrid single point in our DFT code (108 atoms): 23 s on one H200.", "screened hybrid single point with a search for a lower electronic state in our DFT code, 5 runs (108 atoms): 49 to 138 s each on one H100.", "rev-vdW-DF2 single point in our DFT code (108 atoms): 30 s on 16 vCPUs (AMD EPYC).", "rev-vdW-DF2 relaxation with a search for a lower electronic state in our DFT code, 5 runs (108 atoms): 95 to 360 s each on 16 vCPUs (AMD EPYC 9755, Intel Xeon 6975P-C).", "r²SCAN+rVV10 spin–orbit single point in our DFT code (108 atoms): 14 s on one H200.", "r²SCAN+rVV10 spin–orbit single point with a search for a lower electronic state in our DFT code, 5 runs (108 atoms): 27 to 57 s each on one H100."]}